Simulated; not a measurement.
{"formula": "Ba2PrPaO6", "space_group": "P2_1/c", "property": "orbital make-up of the electronic states", "method": {"name": "r²SCAN, with Löwdin's projections of the states", "program": "our DFT code", "known_error": "In our tests on 61 crystals, our DFT code and VASP agreed within 0.05 eV on a centre and 1 point on a share nine times in ten, but another choice of orbitals often changes a share by 10 to 60% of itself, and typically moves a centre by 0.1 eV, or by 0.3 for an early metal's d and 0.7 for a metal's p."}, "notes": ["Our DFT code projects the states on free atoms' orbitals, made orthogonal by Löwdin's method, and our own script averages over energy, so counts and shares are approximate.", "A shell's centre is the mean energy of the middle 80% of its filled states, over all its element's atoms, and its marks are the means around their 10% and 90% points. Its count includes its share of the bonds, so a formally empty shell has one too.", "What a shell has below the lowest energy that is counted, as in the 2s bands of N, O and F, is left out, so its count can be short.", "Energies are from the valence-band top, and states are counted down to −12 eV, or −17 for Ba 5p. A shell may have gaps between its marks, so its centre is a mean and needn't be a level. Weight in a distant band can pull a mark far out, and the centre too.", "In reality the 5f states of Pa are much changed by spin–orbit coupling and by correlation, which are left out, so their figures are only a rough guide.", "The shares of the highest filled and the lowest empty state are means over any states that are degenerate with them. Those within 0.3 eV can differ, since a flatter band nearby can outweigh that state.", "The rest of the states lies in shells that aren't named, such as most elements' outer s, or in no orbital, as between the atoms. Most metals' empty p shells aren't projected on, so their neighbours' counts and shares take in part of that weight.", "The empty d shell of Ba is projected on for the shares, and not for the counts.", "The d shells of Ba, Pr and Pa are wide enough to take in part of the neighbours' states, so their weight in the filled states can be too high.", "These states are calculated without spin–orbit coupling, which would split Ba 5p.", "The remaining notes are on the crystal's structure and ground state.", "Few compounds of Pa have been made, so a missing competing phase is likelier than usual.", "Pr is calculated as trivalent, with its 4f electrons held in the core, so their moment and levels are left out. Its PAW file is pslibrary's, regenerated with an added f projector that was set by agreement with VASP.", "Pr's filled 4f level can really lie above the anions' bands, and narrow the gap greatly.", "Where empty 5f levels set the gap, that in r²SCAN can be far narrower than a hybrid functional's, and we haven't tested it against measurement.", "With spin–orbit coupling a gap in r²SCAN is usually too narrow, so it needn't be nearer the real one than the gap without.", "The ground state's values with spin–orbit coupling are our DFT code's without it, plus the changes that VASP finds in r²SCAN, since our DFT code can't add it with our PAW files that hold 4f electrons in the core."], "caution": "The crystal's structure or ground state is in some doubt; see the notes after the results.", "structure": {"cell": {"a": 6.292, "b": 6.326, "c": 10.884, "beta": 125.16}, "sites": [["Ba", "4e", 0.2586, 0.0297, 0.7499], ["Pr", "2a", 0, 0, 0], ["Pa", "2d", 0.5, 0, 0.5], ["O", "4e", 0.1745, 0.0257, 0.2625], ["O", "4e", 0.272, 0.7023, 0.0456], ["O", "4e", 0.348, 0.2251, 0.0494]], "relaxed_in": "r²SCAN", "starting_structure": "a calculated one from the Alexandria database"}, "values": {"filled_shells": {"Ba 5p": {"electrons_per_atom": 5.9, "centre_eV": -10.78, "lower_mark_eV": -10.9, "upper_mark_eV": -10.1}, "Pr 5d": {"electrons_per_atom": 1.3, "centre_eV": -2.05, "lower_mark_eV": -4.1, "upper_mark_eV": -0.8}, "Pa 6d": {"electrons_per_atom": 1.7, "centre_eV": -2.45, "lower_mark_eV": -4.5, "upper_mark_eV": -1.8}, "Pa 5f": {"electrons_per_atom": 1.5, "centre_eV": -1.29, "lower_mark_eV": -2.0, "upper_mark_eV": -0.3}, "O 2p": {"electrons_per_atom": 4.9, "centre_eV": -1.45, "lower_mark_eV": -2.7, "upper_mark_eV": -0.4}}, "shares_within_0.3_eV_of_the_valence_band_top_percent": {"O 2p": 83, "Pa 5f": 6, "Ba 5d": 2, "Pr 5d": 1, "the rest": 9}, "shares_within_0.3_eV_of_the_conduction_band_bottom_percent": {"Pa 5f": 95, "Ba 5d": 3, "Pr 5d": 1, "the rest": 1}, "shares_of_the_highest_filled_state_percent": {"O 2p": 83, "Pa 5f": 7, "the rest": 10}, "shares_of_the_lowest_empty_state_percent": {"Pa 5f": 92, "Ba 5d": 5, "Pr 5d": 2, "O 2p": 1, "the rest": 1}}, "ground_state": {"method": "r²SCAN", "program": "our DFT code", "energy_above_hull_meV_per_atom": 0, "magnetic_order_without_4f_moments": "none"}, "notes_on_the_results": {"notes": ["The highest energy at which Ba 5p holds most of the states is −10.51 eV, and the next band begins 7.35 eV above that.", "The remaining notes are on the crystal's structure and ground state.", "The ground state's band edges weren't searched for again with spin–orbit coupling, so its gap with that may be too wide."]}, "run_times": {"this_property": ["Our DFT code, r²SCAN single point with density of states, 2 runs (20 atoms, 48 k-points, 567-point k-mesh for the density of states): 35 to 62 s each on 16 vCPUs.", "Of these, the runs added for the analysis of the shells (methods run: r²SCAN) used 9.3 vCPU-minutes.", "Of these, the runs added for the analysis of the band edges (methods run: r²SCAN) used 17 vCPU-minutes.", "A calculation may also rest on runs that weren't added for it."]}}